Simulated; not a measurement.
{"property": "adsorption energy", "adsorbate": "BuOH", "adsorbate_name": "butanol", "adsorbate_formula": "C4H10O", "surface": "bare α-MoO₃(010)", "series": ["Adsorption of water and the alcohols, ROH, on bare α-MoO₃(010), changing the group R", "Adsorption of butyl compounds, BuX, on bare α-MoO₃(010), changing the head group X", "Adsorption of BuOH on bare oxides, changing the oxide"], "definition": "The energy of the slab with one adsorbate, less those of the relaxed clean slab and the free adsorbate, so that a negative one means binding. It has no zero-point, thermal or spin–orbit term.", "method": "Plane-wave PAW DFT, with a dipole correction and Gaussian smearing of 0.01 eV, extrapolated to none. r²SCAN+rVV10 relaxed the slabs at a cutoff of 570 eV with a shifted 2×2 mesh. rev-vdW-DF2, RPBE-D3, HSE06-D3 and ωB97M-V are self-consistent single points on those structures, at 510 eV (570 for ωB97M-V). D3 is the dftd3 library's, with zero damping for RPBE and Becke–Johnson damping for HSE06. The free adsorbate is in a box, at Γ, relaxed from a conformer that the learned potential OrbMol chose. The DFT code's cutoffs are the middle of a smooth edge, and its single points have its search for lower electronic states. The slab's runs have no spin, and that with the adsorbate was tested for a magnetic state.", "slab": "The slab was cut from the bulk crystal, with one double layer of octahedra, of which the lower Mo and two in three of their O are held. Its cell has 54 O and 18 Mo, and one adsorbate on one side, which is 0.77 per nm².", "search": "The learned potential PET-MAD with D3 and another learned potential proposed poses from 240 starts and 48 further moves. DFT took a few steps in 10 trials, and went on to relax 4. The search was for the whole molecule, and didn't look for its reactions, whose products may lie much lower. Starts were put in contact, so a barrier may lie between the gas and a structure here.", "known_errors": "Against 25 measured energies of small molecules on bare MgO, TiO₂ and ZnO, r²SCAN+rVV10 passed our check. It missed them by 0.12 eV on average (20% of their mean), always binding too strongly, and changes between like cases by 0.08 eV (23%). The other methods' errors in the energies were 9% in rev-vdW-DF2, 17% in RPBE-D3, 24% in HSE06-D3 and 19% in ωB97M-V. In 76 adsorptions of molecules on silicon and, less often, its oxide and nitride, mostly weak ones, the mean differences from our values corrected to CCSD(T) were 8% (0.05 eV) for r²SCAN+rVV10, 10% for rev-vdW-DF2, 12% for ωB97M-V, 15% for RPBE-D3 and 17% for HSE06-D3. In 70 random cases, two searches that were at least as thorough as this one differed by over 0.05 eV in five (by up to 1.2 eV, or about 50%), and in a sixth only one of them found a minimum with the molecule whole. So a lower structure is missed in a few per cent or more. In 25 cases, 1.3 to 2 times the area moved the energy by 0.02 eV on average (1%), and 0.19 at most. In 27 cases on nine crystalline faces, a slab half as thick again moved it by 0.01 eV on average (1%) and 0.08 at most, but on rutile TiO₂(110) the thickness moved it by up to 0.3 eV (12%).", "notes": ["The face's indices are those of the setting Pbnm. The slab is one sheet, which is too thin for a step that removes Mo."], "adsorption_energy_eV": {"r²SCAN+rVV10": -0.54, "rev-vdW-DF2": -0.39, "RPBE-D3": -0.38, "HSE06-D3": -0.44, "ωB97M-V": -0.52}, "agreement": "The 5 functionals agree on the sign. They span 0.16 eV, or 30% of r²SCAN+rVV10's value.", "log10_of_the_desorption_rate_per_s": {"about": "Only an estimate, which takes the binding energy for the barrier. Its prefactor of 1e16 per second is assumed, and could be off by two or three powers of ten. Each 0.1 eV of error in the energy is about another, and r²SCAN+rVV10 mostly binds too strongly, so the true rate is probably higher, and may lie outside the range. A reaction may come first.", "150 °C": {"r²SCAN+rVV10": 10, "range_over_the_functionals": [10, 11]}, "300 °C": {"r²SCAN+rVV10": 11, "range_over_the_functionals": [11, 13]}}, "in_r²SCAN+rVV10": {"geometry": {"about": "A bond here is a distance within 0.4 Å of the sum of two covalent radii, or 0.3 Å with H.", "binding": "No atom of it is within bonding distance of the surface. It donates 1 hydrogen bond.", "hydrogen_bonds_ang": [{"adsorbate O–H···O": 2.1}], "height_of_its_lowest_O_over_the_outermost_O_ang": 0.61, "its_most_changed_bonds_free_and_adsorbed_ang": {"C–O": [[1.427, 1.437]]}, "largest_move_in_the_slab_but_for_H_ang": {"O": 0.24}, "shortest_distance_to_its_periodic_images_ang": 6.27}, "parts_of_the_energy_eV": {"straining_the_slab": 0.09, "straining_the_adsorbate": 0.02, "between_its_periodic_images_without_the_slab": 0.0, "joining_the_two_in_those_shapes": -0.65}, "rVV10's_term_within_the_whole_eV": -0.32, "bader_charges_e": {"net_on_the_adsorbate's_atoms": 0.04, "at_its_closest_bonds_before_and_after": {"adsorbate H (which had bonds to 1 O)": [0.56, 0.57], "surface O (which had bonds to 1 Mo)": [-0.7, -0.75]}}, "dipole_of_the_free_adsorbate_debye": 1.44, "shift_of_the_vacuum_level_on_adsorption_eV": -0.43, "other_relaxed_structures": [{"binding": "No atom of it is within bonding distance of the surface, and it has no ordinary hydrogen bond.", "energy_from_the_same_zero_eV": -0.51}], "structure": {"about": "In Å, from the slab's nearest atom, with z along the outward normal.", "cell_ang": [[11.036, 0.0, 0.0], [0.0, 11.71, 0.0], [0.0, 0.0, 27.0]], "adsorbate": ["C -1.03 -5.83 2.87", "C -1.92 -4.78 2.22", "C -1.62 -3.37 2.71", "C -2.36 -2.28 1.96", "O -1.91 -2.13 0.60", "H -1.12 -5.81 3.96", "H -1.29 -6.84 2.53", "H 0.02 -5.65 2.62", "H -2.98 -5.01 2.42", "H -1.80 -4.83 1.13", "H -1.87 -3.29 3.77", "H -0.54 -3.18 2.63", "H -3.43 -2.51 1.89", "H -2.27 -1.32 2.47", "H -1.04 -1.71 0.65"], "nearest_atoms_of_the_slab": ["O 0.00 0.00 0.00", "O 0.18 -3.97 -0.02", "O -3.95 -3.96 -0.03", "O -0.02 -2.01 -1.85", "O -3.79 0.05 0.02", "O -0.05 -7.80 -0.01", "O -3.75 -2.00 -1.86", "Mo -0.04 0.16 -1.67", "Mo -0.02 -3.75 -1.66", "Mo -3.74 -3.74 -1.66", "O -1.88 -4.04 -2.12", "O -1.88 -0.15 -2.17", "O -3.71 -7.81 -0.01", "O -0.04 -5.91 -1.90", "Mo -3.73 0.16 -1.64", "O -3.72 -5.92 -1.90"]}}, "orbital_levels_from_the_vacuum_eV": {"about": "A thin slab's edges differ from a thick crystal's, and may be those of either face. An empty level within 1.2 eV of the vacuum is left out.", "r²SCAN+rVV10": {"clean_slab_over_the_whole_zone": {"highest_filled": -8.9, "lowest_empty": -6.58}, "free_adsorbate": {"highest_filled": -6.48}, "clean_slab_on_the_mesh": {"highest_filled": -9.01, "lowest_empty": -6.4}, "with_the_adsorbate_on_the_mesh": {"highest_filled": -6.9, "lowest_empty": -5.96, "shares_of_those_on_the_adsorbate": [0.96, 0.0]}}, "HSE06": {"clean_slab_over_the_whole_zone": {"highest_filled": -9.62, "lowest_empty": -6.35}, "free_adsorbate": {"highest_filled": -7.42}, "clean_slab_on_the_mesh": {"highest_filled": -9.74, "lowest_empty": -6.15}, "with_the_adsorbate_on_the_mesh": {"highest_filled": -7.73, "lowest_empty": -5.73, "shares_of_those_on_the_adsorbate": [0.97, 0.0]}}}, "runs_below": "They are those on the slab with its adsorbate, and any that ran out of memory. The references' had like inputs, and are left out with their warnings. The first steps were stopped after six on purpose, which the DFT code can call a failure.", "run_times": ["relaxations with a learned potential, and not DFT (87 atoms): 11 s on one shared H100.", "search for poses with the learned potential PET-MAD-S 1.6.0 and D3 (87 atoms): 800 s on 16 vCPUs (Intel Xeon).", "r²SCAN+rVV10 first steps from several poses in the DFT code, 3 runs (87 atoms): 584 to 976 s each on 8 vCPUs (AMD EPYC, Intel Xeon).", "r²SCAN+rVV10 relaxation, 4 runs (87 atoms): 531 to 1,107 s each on 8 vCPUs (AMD EPYC, Intel Xeon).", "r²SCAN+rVV10 single point, 3 runs (87 atoms): 680 to 1,461 s each on 8 vCPUs (AMD EPYC).", "rev-vdW-DF2 and RPBE single points (87 atoms): 82 s on 8 vCPUs (AMD EPYC).", "HSE06 single point (87 atoms): 1,013 s on 8 vCPUs (AMD EPYC).", "run in the DFT code that needed more memory: 988 s on 8 vCPUs (AMD EPYC).", "ωB97M-V single point (87 atoms): 2,589 s on 16 vCPUs (Intel Xeon)."]}